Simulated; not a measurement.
{"molecule": "TiF2", "what": "The cross section and rate for the ionisation of titanium difluoride by electrons, with its polarisability, in the gas", "formula": "F2Ti", "about": "Each species is calculated as one molecule in vacuum, in its lowest form found. Molecules are chosen to fill series, and some have never been made.", "series": ["The ions of MF2, in the gas", "The ions of TiFX, in the gas", "The ions of TiX2, in the gas", "The ions of TiCp₂₋ₙFₙ, in the gas", "The ions of TiHₙF2, in the gas", "The ions of TiH₂₋ₙFₙ, in the gas", "The ions of TiMe₂₋ₙFₙ, in the gas", "The ions of TiFₙ, in the gas", "The ions of TiF2Clₙ, in the gas", "The ions of TiF₂₋ₙClₙ, in the gas", "The ions of TiF₂₋ₙ(NH2)ₙ, in the gas", "The ions of TiF2(NMe2)ₙ, in the gas", "The ions of TiF₂₋ₙ(NMe2)ₙ, in the gas", "The ions of TiF2(OH)ₙ, in the gas", "The ions of TiF₂₋ₙ(OH)ₙ, in the gas"], "method": {"structure": "The lowest form found of the neutral, a triplet, from starts that the learned potential OrbMol-v2 proposed. It was relaxed in ωB97X-D3(BJ), in PySCF.", "cross_section": "The binary-encounter-Bethe (BEB) model of Kim and Rudd (Phys. Rev. A 50, 3954), a formula with no fitted constant, on the binding and kinetic energies of Hartree–Fock orbitals from PySCF 2.15.1. Those are in def2-TZVP. The level with the largest share (94%) of the orbital that ωB97X-D3(BJ)'s ion lacks is moved to ωB97M-V's vertical ionisation energy, as is any that lies above that, and the others keep Hartree–Fock's energies, which are often too deep. The rates depend strongly on those levels, so they're rougher than the peak. It's the total over all the ions that a collision gives, but leaves out excitation followed by autoionisation. Orbitals of like energies are listed together. Atoms beyond Ne have that basis uncontracted, and SBKJC core potentials, after Huo and Kim (Chem. Phys. Lett. 319, 576). Ionisation from those cores is left out.", "on_G₀W₀'s_levels": "The same sum, on ωB97X-D3(BJ)'s orbitals in that basis, with their binding energies from PySCF's G₀W₀ (density-fitted, by analytic continuation), and with no level moved. Each estimates a band of the photoelectron spectrum, without spin–orbit coupling, though beyond about 20 eV a real band often breaks up into satellites. Levels that DFT puts deeper than 40 eV only keep DFT's energies, and are marked so. A level's make-up is Löwdin's, in the free atoms' orbitals. Each spin has levels of its own, which only roughly stand for the ion's multiplets.", "dipole_and_polarisability": "ωB97M-V without its VV10 term, in PySCF, with all electrons in x2c-TZVPPall and diffuse functions. The polarisability is the electronic part alone, from the dipole in small static fields."}, "checks_against_measurements": ["On 1 measured peak cross section of a transition metal's compound, BEB on Hartree–Fock's levels is off by 0.30 Å² (2.0%), but that is too few to judge. BEB on G₀W₀'s levels is off by 9.7%.", "The rates, and the cross sections away from the peak, aren't checked.", "On 23 measured first photoelectron bands of transition metals' compounds (mostly closed shells), G₀W₀ is off by a mean of 0.25 eV (2.6%) and at most 0.7 eV, which passes the limit of 5% that was set beforehand. Their deeper levels aren't checked.", "On 16 measured polarisabilities (of hydrides, halides, three metallocenes and OsO4), ωB97M-V is off by a mean of 0.31 Å³ (3.6%), which passes the limit of 6% that was set beforehand, as do its trends. It had no case like this one, so this counts as unchecked."], "vertical_ionisation_energy_eV": {"ωB97M-V": 8.05, "PBE0-D3(BJ)": 8.13, "r²SCAN-D4": 8.08, "B2GP-PLYP-D3(BJ)": 8.08, "CCSD(T)": 8.08}, "Hartree–Fock_orbitals_[binding_eV,kinetic_eV,electrons]": [[8.7, 47.0, 1, "moved to the ionisation energy"], [13.0, 107.4, 1], [16.3, 81.7, 6], [16.6, 80.2, 3], [16.8, 84.1, 1], [17.7, 82.9, 2], [40.7, 107.1, 4], [48.8, 65.9, 2], [50.2, 64.5, 1], [52.6, 65.4, 3], [79.5, 37.0, 1], [82.4, 37.1, 1], [713.9, 1013.4, 4]], "BEB_cross_section_Å²": {"10 eV": 0.169, "12 eV": 0.336, "15 eV": 0.57, "20 eV": 1.33, "30 eV": 2.84, "50 eV": 4.29, "70 eV": 4.93, "100 eV": 5.22, "200 eV": 4.74, "500 eV": 3.12, "1000 eV": 1.99}, "its_peak": {"eV": 108, "Å²": 5.23}, "BEB_rate_coefficient_for_Maxwellian_electrons_m³_per_s": {"kT = 2 eV": {"value": 1.8e-16, "with_the_methods'_highest_and_lowest_ionisation_energies": [1.7e-16, 1.8e-16]}, "kT = 3 eV": {"value": 1e-15, "with_the_methods'_highest_and_lowest_ionisation_energies": [9.9e-16, 1e-15]}, "kT = 5 eV": {"value": 5.6e-15, "with_the_methods'_highest_and_lowest_ionisation_energies": [5.5e-15, 5.6e-15]}, "kT = 10 eV": {"value": 2.9e-14, "with_the_methods'_highest_and_lowest_ionisation_energies": [2.9e-14, 2.9e-14]}}, "on_G₀W₀'s_levels": {"G₀W₀_levels_[binding_eV,kinetic_eV,electrons,make-up]": [[7.9, 53.5, 1, "48% Ti 4s, 44% Ti 3d"], [9.4, 105.3, 1, "90% Ti 3d"], [14.3, 83.6, 6, "97% F 2p"], [14.7, 82.0, 4, "88% F 2p"], [15.6, 84.8, 2, "86% F 2p"], [35.2, 108.8, 4, "91% F 2s"], [43.3, 65.2, 2, "100% Ti 3p", "DFT's"], [44.1, 63.5, 1, "93% Ti 3p", "DFT's"], [45.2, 64.8, 3, "98% Ti 3p", "DFT's"], [68.8, 36.6, 1, "99% Ti 3s", "DFT's"], [70.3, 36.8, 1, "99% Ti 3s", "DFT's"], [672.6, 1012.9, 4, "100% F 1s", "DFT's"]], "BEB_cross_section_Å²": {"8 eV": 0.00737, "10 eV": 0.191, "12 eV": 0.415, "15 eV": 0.773, "20 eV": 1.98, "30 eV": 3.71, "50 eV": 5.37, "70 eV": 6.07, "100 eV": 6.34, "200 eV": 5.66, "500 eV": 3.68, "1000 eV": 2.33}, "its_peak": {"eV": 102, "Å²": 6.34}, "BEB_rate_coefficient_for_Maxwellian_electrons_m³_per_s": {"kT = 2 eV": 2.2e-16, "kT = 3 eV": 1.4e-15, "kT = 5 eV": 7.7e-15, "kT = 10 eV": 3.9e-14}, "agreement": "Its first level, at 7.90 eV, is 2% below ωB97M-V's vertical ionisation energy. Its peak is 21% above that on Hartree–Fock's levels, and its rate at kT = 3 eV is 35% above theirs."}, "in_ωB97M-V": {"dipole_moment_D": 2.21, "mean_polarisability_Å³": 7.92}, "atoms_in_ωB97X-D3(BJ)_Å": "Ti 0.000 0.000 0.000; F 1.753 0.327 0.297; F -1.425 0.656 -0.898", "run_times": ["ωB97X-D3(BJ) relaxations of a neutral species, with its vibrations, and its single points in four functionals and with spin–orbit coupling, and its ions at that structure, its Hartree–Fock orbitals and its dipole in small fields, in PySCF (3 atoms): 374 s on 4 vCPUs (AMD EPYC).", "ωB97X-D3(BJ) single points of a neutral and its cation, with the neutral's Hartree–Fock orbitals and G0W0 levels, in PySCF (3 atoms): 44 s on 4 vCPUs (Intel Xeon)."]}